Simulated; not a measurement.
{"formula": "Ba3Ge6O9N4", "space_group": "P3", "property": "band gap under pressure", "method": {"name": "r²SCAN, from cells of slightly less and more volume with the shape and atoms relaxed, at 0 K", "program": "dft", "known_error": "In our tests of r²SCAN on nine mostly stiff crystals without moments, the gap's dE/d ln V was on average 1.0 eV from the measured one and its dE/dP 7 meV per GPa, though a soft crystal's error per GPa can be many times that."}, "notes": ["The remaining notes are on the crystal's structure and ground state.", "The gap in r²SCAN is typically 20 to 30% too narrow, by our tests."], "values": {"gap_slope_with_pressure_meV_per_GPa": 56.5, "gap_slope_with_log_volume_eV": -4.15, "least_direct_gap_slope_with_log_volume_eV": -4.17, "hydrostatic_bulk_modulus_GPa": 73.5}, "structure": {"cell": {"a": 7.54, "c": 6.974}, "sites": [["Ba", "1a", 0, 0, 0], ["Ba", "1b", "1/3", "2/3", 0.1364], ["Ba", "1c", "2/3", "1/3", 0.1728], ["Ge", "3d", 0.037, 0.7818, 0.4745], ["Ge", "3d", 0.4456, 0.0672, 0.6996], ["O", "3d", 0.0043, 0.3745, 0.9327], ["O", "3d", 0.1165, 0.42, 0.5178], ["O", "3d", 0.2935, 0.2886, 0.2378], ["N", "1a", 0, 0, 0.5334], ["N", "3d", 0.4197, 0.2936, 0.6432]], "relaxed_in": "r²SCAN", "starting_structure": "a guess, made by putting other elements into another crystal's structure, and relaxing or resizing it with learned potentials"}, "ground_state": {"method": "r²SCAN", "program": "dft", "energy_above_hull_meV_per_atom": 1, "band_gap_eV": 3.73, "magnetic_order": "none"}, "notes_on_the_results": {"notes": ["With 2% less and more volume (steps of 0.02 in ln V), and the shape and atoms relaxed, the pressure changes by +1.54 and −1.40 GPa, which is a bulk modulus of 73.5 GPa. Each 1% of volume changes a by 0.23% and c by 0.53%.", "The r²SCAN gap changes by +82 meV when squeezed and by −84 meV when stretched, so dE/d ln V is −4.15 eV and dE/dP is 56.5 meV per GPa.", "The least direct gap changes by +83 meV when squeezed and by −84 meV when stretched, so its dE/d ln V is −4.17 eV and its dE/dP is 56.7 meV per GPa."]}, "run_times": {"this_property": ["r²SCAN relaxation in a fixed cell, 5 runs (22 atoms, 150 k-points): from 24 s (2 steps) to 45 s (6 steps) on 16 vCPUs (AMD EPYC), summing to 3.0 min.", "r²SCAN single point with band energies, 2 runs (22 atoms, 36 k-points, bands at 28 k-points): 12 to 14 s each on 16 vCPUs (AMD EPYC).", "r²SCAN single point with band energies (22 atoms, 36 k-points, bands at 16 k-points): 32 s on 4 vCPUs (AMD EPYC).", "Together these used 56 vCPU-minutes."]}}